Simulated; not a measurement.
{"formula": "CuAl(SO4)2Cl·14H2O", "space_group": "P-1", "property": "magnetic ground state among collinear orders", "method": {"name": "r²SCAN+U+rVV10 (U = 3 eV on Cu)", "program": "dft", "known_error": "It can choose the wrong order, or give one to a crystal that really has none, and on three antiferromagnets of divalent Cu in our tests, r²SCAN with a U made the strongest coupling 1.3 to 1.9 times the measured one. Its competing phases and elements may have used any of our builds. Put on one zero, their energies agreed within 0.13 meV per atom in nine of ten, but about one magnetic run in fifty ended in another state."}, "notes": ["The moments are spins alone, and a site's is that within a sphere whose radius is about 0.4 of its atom's shortest bond.", "In our tests on ten oxides and oxychlorides of divalent Cu, the gap in r²SCAN with a U missed measured ones by 0.4 eV on average, and was from 1.0 too narrow to 0.4 too wide."], "caution": "Some of these results are doubtful; see the notes after them.", "structure": {"cell": {"a": 6.181, "b": 6.256, "c": 13.044, "alpha": 82.85, "beta": 87.73, "gamma": 85.51}, "sites": [["Cu", "1a", 0, 0, 0], ["Al", "1f", 0.5, 0, 0.5], ["H", "2i", 0.004, 0.3882, 0.9016], ["H", "2i", 0.0386, 0.791, 0.8135], ["H", "2i", 0.0817, 1.0369, 0.7829], ["H", "2i", 0.126, 0.1928, 0.4699], ["H", "2i", 0.2101, 0.3518, 0.9723], ["H", "2i", 0.1718, 0.1911, 0.5901], ["H", "2i", 0.2738, 0.7019, 0.5937], ["H", "2i", 0.3561, 0.9944, 0.1061], ["H", "2i", 0.3509, 0.7861, 0.3666], ["H", "2i", 0.3638, 0.7855, 0.0432], ["H", "2i", 0.3821, 0.2768, 0.1809], ["H", "2i", 0.3882, 0.8593, 0.8216], ["H", "2i", 0.421, 0.0147, 0.3067], ["H", "2i", 0.4686, 0.3761, 0.3982], ["S", "2i", 0.0706, 0.5118, 0.3062], ["Cl", "1e", 0.5, 0.5, 0], ["O", "2i", 0.0206, 0.6654, 0.6228], ["O", "2i", 0.0759, 0.2896, 0.6968], ["O", "2i", 0.0694, 0.2984, 0.9615], ["O", "2i", 0.098, 0.4441, 0.201], ["O", "2i", 0.1182, 0.9093, 0.8321], ["O", "2i", 0.2167, 0.1228, 0.5273], ["O", "2i", 0.2864, 0.5513, 0.3434], ["O", "2i", 0.2893, 0.9264, 0.052], ["O", "2i", 0.4, 0.9293, 0.3761], ["O", "2i", 0.4229, 0.7324, 0.5681], ["O", "2i", 0.4539, 0.1323, 0.1943]], "relaxed_in": "r²SCAN+U+rVV10 (U = 3 eV on Cu)", "starting_structure": "a measured one from the Crystallography Open Database"}, "values": {"magnetic_order": "ferromagnetic", "kind_of_order_is_decided_in_this_method": false, "net_moment_μB_per_formula_unit": 1.0, "magnetisation_T": 0.023, "site_moments_μB": {"Cu": 0.8}, "list_of_orders": [{"order": "spins opposed in all of the Cu–Cu pairs at 6.18 Å, none at 6.26 Å and none at 13.04 Å", "energy_meV_per_magnetic_atom": -0.1}, {"order": "spins opposed in all of the Cu–Cu pairs at 6.18 Å, none at 6.26 Å and all at 13.04 Å", "energy_meV_per_magnetic_atom": -0.1}, {"order": "parallel spins", "energy_meV_per_magnetic_atom": 0}, {"order": "spins opposed in none of the Cu–Cu pairs at 6.18 Å, all at 6.26 Å and none at 13.04 Å", "energy_meV_per_magnetic_atom": 0.0}]}, "ground_state": {"method": "r²SCAN+U+rVV10", "program": "dft", "energy_above_hull_meV_per_atom": 1}, "notes_on_the_results": {"notes": ["By their coarse meshes of k-points, the list's energies can be several meV off.", "The lowest orders that were compared lie within 1 meV per magnetic atom of each other, so in this method the crystal would order only below about 10 K, if at all, unless other pairs of spins couple more strongly.", "The magnetic order is undecided, since the lowest states are too close to rank with confidence. One of them has opposed spins and no net moment, and the values are for another.", "This is the lowest state found from nine collinear starts. The list's distances and energies, per Cu, are from rougher runs with fewer k-points, on the structure relaxed from parallel spins. With the full k-points, and relaxed only where that promised a gain, the best other state lies within 0.1 meV per Cu of it. The gap depends on the order: in r²SCAN+U+rVV10 and on the same k-points, another state, with opposed spins and no net moment, has a gap that is 0.06 eV wider. The list leaves out further states, from 0.0 up.", "The electrons with a U may settle in several states, and this is the lowest that a search found in this cell."]}}